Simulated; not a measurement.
{"title": "First ligand exchange, on β-Si₃N₄(0001) with 6.0 NH₂ and 6.0 NH per nm²: Ru(EtCp)₂ binds at N–H and loses EtCp as EtCpH", "sort": "first ligand exchange", "process": "Steps of this sort occur in a precursor's half-cycle of atomic layer deposition. These molecules and this surface are one of many combinations that were calculated for comparison, and need not be a working process.", "equation": "N–H* + Ru(EtCp)₂ → N–Ru(EtCp)* + EtCpH", "notation": "A star marks what is bound to the surface. EtCp is ethylcyclopentadienyl.", "surface": "β-Si₃N₄(0001) with 6.0 NH₂ and 6.0 NH per nm²", "molecules": ["Ru(EtCp)₂, bis(ethylcyclopentadienyl)ruthenium", "EtCpH, 1-ethylcyclopentadiene"], "series": [{"series": "on several surfaces: Ru(EtCp)₂ binds at X–H and loses EtCp as EtCpH", "what_changes": "the surface", "here": "β-Si₃N₄(0001) with 6.0 NH₂ and 6.0 NH per nm²"}, {"series": "on β-Si₃N₄(0001) with 6.0 NH₂ and 6.0 NH per nm²: M(EtCp)₂ binds at N–H and loses EtCp as EtCpH", "what_changes": "the central atom M", "here": "Ru"}, {"series": "on β-Si₃N₄(0001) with 6.0 NH₂ and 6.0 NH per nm²: RuL₂ binds at N–H and loses L as HL", "what_changes": "the ligand L", "here": "EtCp"}], "method": {"slab": "The slab was cut from the bulk crystal, with five atomic planes. Its lowest layers are held at the bulk's places, and their cut bonds are capped with H. Its top was annealed with the learned potential PET-MAD-S 1.6, and r²SCAN+rVV10 then chose among several forms. The cell has r²SCAN+rVV10's own lattice constants. The crystal's own narrow channels run straight through the slab, to its held back. For this record DFT relaxed all but the 60 held atoms of the slab's 159 (Si₄₅N₆₉H₄₅), in a periodic cell of 13.16 by 13.16 Å at 120° (1.50 nm²) that is 30 Å high.", "dft": "Plane-wave PAW DFT in our DFT code, with a cutoff of 510 eV (around which the plane waves fade out), the Γ point alone, Gaussian smearing of 0.01 eV and a dipole correction. Each gas is one molecule in a box, at the same cutoff. Structures were converged on r²SCAN+rVV10's own forces, to 0.03 eV/Å unless a doubt says otherwise, by our optimiser, in which a learned potential only chooses the next point. Each energy is then a single point with a search for lower electronic states, magnetic ones included. The values in HSE06-D3(BJ), rev-vdW-DF2, RPBE and ωB97M-V are such single points on r²SCAN+rVV10's structures, and not those methods' own minima or saddles. RPBE has no dispersion term, so can put a state that dispersion binds, as it does a large adsorbed molecule, far too high.", "search": "Paths were searched with the potential PET-MAD (PET-MAD-S 1.6, learned from r²SCAN without spin), with D3(BJ) added. From 18 choices of reacting atoms it relaxed 224 poses with the bonds half made, tried to climb from 32 of them to saddles, and drove the bonds from 20 other starts, and found 33 paths, repeats included. The choices were of these sorts: at an NH₂ bonded to one Si, with that group's own hydrogen; at an NH bonded to two Si, with that group's own hydrogen; at an NH₂ bonded to one Si, with the proton of a neighbour, an NH bonded to two Si; at an NH bonded to two Si, with the proton of a neighbour, an NH₂ bonded to one Si; at an NH bonded to two Si, with that group's own hydrogen, from a start that also touches an NH₂ bonded to one Si; at an NH₂ bonded to one Si, with that group's own hydrogen, from a start that also touches an NH bonded to two Si; at an NH₂ bonded to one Si, with that group's own hydrogen, from a start that also touches an NH₂ bonded to one Si. A second learned potential made 185 further searches for saddles and relaxed 200 poses of the adsorbed gas. The path that is given began as the second potential's proposal. 10 of the lowest paths were then tried in DFT. The record gives one that runs downhill from the gas if there is one, and otherwise the lowest, preferring those without side reactions. Each saddle has a negative curvature in DFT, and was followed down on both sides. A lower path, or another reaction altogether, may exist. Any barrier between the gas and the path's start wasn't searched for in DFT.", "zero_point_terms": "They are harmonic, from the vibrations of 17 atoms at and around the reacting bonds, with all the others held. Each is for r²SCAN+rVV10's own states, and needn't suit a method whose value is between others. None is given for a value whose free molecule isn't wholly among those atoms.", "warnings": "The optimiser's points go through the program's interface for dynamics, which can warn of a trajectory's energy whenever the search jumps to an unrelated structure. A real change of electronic state at a given structure shows against its single point, and is then listed as a doubt."}, "known_errors": ["This sort of step missed our check against measurements. Against 4 measured apparent activation energies, of silanes with silica's OH and of water with Al–CH₃, with zero-point terms added, r²SCAN+rVV10 was off by 0.27 eV on average (31% of their mean size), and too low in 2. On the same structures the error was 0.26 eV (30%) in HSE06-D3(BJ), 0.28 eV (33%) in rev-vdW-DF2, 0.48 eV (56%) in RPBE. Of 5 differences over 0.3 eV between those cases, r²SCAN+rVV10 had the right sign in 3, and was off by 0.45 eV (55%) on average. One reference was measured in supercritical CO₂, and one is our slope through two measured rates. No barrier of a metal precursor, or on a nitride, was checked. As a rough test of energies, one molecule's ligand exchanges in r²SCAN+rVV10 released this share of a whole cycle's measured heat, which includes the film's condensation: 72% for Al₂O₃.", "In 97 random steps of this kind, searched with one potential, a second search with twice the tries found a path more than 0.1 eV lower, or one with no barrier, in 16, where barriers averaged 0.9 eV. Three slower ones hadn't ended, and neither search can find a mechanism that wasn't among its routes.", "On our structures, mostly of non-metals, VASP's single points repeated 133 of r²SCAN+rVV10's barriers to 0.008 eV on average (1% of their mean size), and 159 reaction energies to 0.012 eV (1%). A finer k-mesh moved such values by under 0.01 eV on average (under 1%), and by 0.17 eV at most.", "Energies are electronic ones, extrapolated to no smearing, with no zero-point, thermal or entropy terms and no spin–orbit coupling. They hold for this slab and coverage, and the slab's size wasn't varied for this case."], "reacting_bonds": {"site_and_mechanism": "at an NH₂ bonded to one Si, with that group's own hydrogen", "bonds_to_form": ["H137–C177", "Ru160–N134"], "bonds_to_break": ["N134–H137"], "bonds_free_to_break_or_stay": ["Ru160–C177", "Ru160–C178", "Ru160–C181", "Ru160–C182", "Ru160–C183"]}, "outcome": "One saddle was found on the path.", "values": [{"quantity": "barrier", "definition": "The energy of the saddle less that of the path's start.", "eV": {"r²SCAN+rVV10": 2.93, "HSE06-D3(BJ)": 3.14, "rev-vdW-DF2": 2.87, "RPBE": 3.61, "ωB97M-V": 3.4}, "agreement": "The slab's 4 methods with dispersion span 0.53 eV, or 18% of r²SCAN+rVV10's value.", "zero_point_term_to_add_eV": {"r²SCAN+rVV10": -0.15}}, {"quantity": "saddle's energy from the gas", "definition": "The energy of the saddle less that of the reactants apart. It's negative where the saddle lies below the gas's level.", "eV": {"r²SCAN+rVV10": 2.19, "HSE06-D3(BJ)": 2.33, "rev-vdW-DF2": 2.23, "RPBE": 3.9, "ωB97M-V": 2.61}, "agreement": "The slab's 4 methods with dispersion agree on the sign, and span 0.42 eV, or 19% of r²SCAN+rVV10's value. RPBE, without dispersion, has the same sign as r²SCAN+rVV10."}, {"quantity": "reverse barrier", "definition": "The energy of the saddle less that of the path's end.", "eV": {"r²SCAN+rVV10": 0.68, "HSE06-D3(BJ)": 0.67, "rev-vdW-DF2": 0.66, "RPBE": 0.5, "ωB97M-V": 0.84}, "agreement": "The slab's 4 methods with dispersion span 0.18 eV, or 26% of r²SCAN+rVV10's value.", "zero_point_term_to_add_eV": {"r²SCAN+rVV10": -0.15}}, {"quantity": "largest rise", "definition": "Each method's own largest rise from one state to a later one, between the reactants and the products, among the states that it calculated. In r²SCAN+rVV10 it's from the path's start to the saddle.", "eV": {"r²SCAN+rVV10": 2.93, "HSE06-D3(BJ)": 3.14, "rev-vdW-DF2": 2.87, "RPBE": 3.9, "ωB97M-V": 3.4}, "agreement": "The slab's 4 methods with dispersion span 0.53 eV, or 18% of r²SCAN+rVV10's value.", "zero_point_term_to_add_eV": {"r²SCAN+rVV10": -0.15}}, {"quantity": "adsorption energy", "definition": "The energy of the path's start less that of the reactants apart. It's negative where the gas binds, before it reacts. Only places near the reacting sites were searched.", "eV": {"r²SCAN+rVV10": -0.73, "HSE06-D3(BJ)": -0.81, "rev-vdW-DF2": -0.64, "RPBE": 0.3, "ωB97M-V": -0.79}, "agreement": "The slab's 4 methods with dispersion agree on the sign, and span 0.17 eV, or 23% of r²SCAN+rVV10's value. RPBE, without dispersion, has the opposite sign to r²SCAN+rVV10."}, {"quantity": "reaction energy", "definition": "The energy of the products apart less that of the reactants apart. It's negative where the step releases energy. The surface after was relaxed from this path's end, and may not be in its lowest form.", "eV": {"r²SCAN+rVV10": 2.0, "HSE06-D3(BJ)": 2.0, "rev-vdW-DF2": 1.93, "RPBE": 2.15, "ωB97M-V": 2.11}, "agreement": "The slab's 4 methods with dispersion agree on the sign, and span 0.18 eV, or 9% of r²SCAN+rVV10's value. RPBE, without dispersion, has the same sign as r²SCAN+rVV10."}, {"quantity": "reaction energy to the lowest product found", "definition": "The same equation's energy, to the lowest product of a separate search over sites and conformers, which a learned potential proposed and DFT relaxed. No path to that product was calculated. This case's series take this value. Its route or site, before it relaxed: at an NH₂ bonded to one Si, with the proton of a neighbour, an NH bonded to two Si. In it N104 is bonded to H140, Si68 and Si91; N134 is bonded to H137, Si86 and Ru160; H140 is bonded to N104; Ru160 is bonded to N134, C161, C162, C167, C165 and C166. It's the lower of the two in r²SCAN+rVV10, but in RPBE the product of the plain reaction energy lies lower.", "eV": {"r²SCAN+rVV10": 1.92, "HSE06-D3(BJ)": 1.92, "rev-vdW-DF2": 1.86, "RPBE": 2.22, "ωB97M-V": 2.03}, "agreement": "The slab's 4 methods with dispersion agree on the sign, and span 0.17 eV, or 9% of r²SCAN+rVV10's value. RPBE, without dispersion, has the same sign as r²SCAN+rVV10."}, {"quantity": "reaction energy before anything leaves", "definition": "The energy of the path's end less that of the reactants apart.", "eV": {"r²SCAN+rVV10": 1.52, "HSE06-D3(BJ)": 1.66, "rev-vdW-DF2": 1.57, "RPBE": 3.4, "ωB97M-V": 1.77}, "agreement": "The slab's 4 methods with dispersion agree on the sign, and span 0.25 eV, or 16% of r²SCAN+rVV10's value. RPBE, without dispersion, has the same sign as r²SCAN+rVV10."}, {"quantity": "desorption energy of what leaves", "definition": "The energy of the products apart less that of the path's end. It includes the surface's relaxation afterwards, and no barrier to it was searched for.", "eV": {"r²SCAN+rVV10": 0.48, "HSE06-D3(BJ)": 0.33, "rev-vdW-DF2": 0.36, "RPBE": -1.26, "ωB97M-V": 0.34}, "agreement": "The slab's 4 methods with dispersion agree on the sign, and span 0.15 eV, or 31% of r²SCAN+rVV10's value. RPBE, without dispersion, has the opposite sign to r²SCAN+rVV10."}], "rate_constants": {"about": "log₁₀ of rates in s⁻¹ over one saddle at one site, by harmonic transition-state theory. Each takes its method's energies, and r²SCAN+rVV10's quantum vibrations of the atoms that the zero-point terms cover, with those under 50 cm⁻¹ raised to that. The spread is that of the methods with dispersion. It isn't the whole error, since tunnelling, other paths, anharmonic motion and the other atoms' entropy are left out. None is given where a barrier is too low for the theory, or from a molecule that the method binds by under 3kT. They haven't been checked against measurements, and aren't rates of growth or etching.", "tables": [{"of": "From the path's start over the saddle. The molecule can desorb instead, so this doesn't rank gases by how readily they react.", "rates": [{"celsius": 100, "log10_per_second": {"r²SCAN+rVV10": -25.1, "HSE06-D3(BJ)": -28.0, "rev-vdW-DF2": -24.3, "RPBE": null, "ωB97M-V": -31.5}, "spread_in_decades": 7.2}, {"celsius": 200, "log10_per_second": {"r²SCAN+rVV10": -17.1, "HSE06-D3(BJ)": -19.4, "rev-vdW-DF2": -16.5, "RPBE": null, "ωB97M-V": -22.2}, "spread_in_decades": 5.7}, {"celsius": 300, "log10_per_second": {"r²SCAN+rVV10": -12.0, "HSE06-D3(BJ)": -13.9, "rev-vdW-DF2": -11.4, "RPBE": null, "ωB97M-V": -16.1}, "spread_in_decades": 4.7}, {"celsius": 400, "log10_per_second": {"r²SCAN+rVV10": -8.3, "HSE06-D3(BJ)": -9.9, "rev-vdW-DF2": -7.9, "RPBE": null, "ωB97M-V": -11.9}, "spread_in_decades": 4.0}]}, {"of": "Backwards from the path's end over the saddle. The molecule can desorb instead, so this doesn't rank gases by how readily they react.", "rates": [{"celsius": 100, "log10_per_second": {"r²SCAN+rVV10": 5.6, "HSE06-D3(BJ)": 5.8, "rev-vdW-DF2": 5.9, "RPBE": null, "ωB97M-V": 3.4}, "spread_in_decades": 2.5}, {"celsius": 200, "log10_per_second": {"r²SCAN+rVV10": 7.2, "HSE06-D3(BJ)": 7.3, "rev-vdW-DF2": 7.4, "RPBE": null, "ωB97M-V": 5.5}, "spread_in_decades": 1.9}, {"celsius": 300, "log10_per_second": {"r²SCAN+rVV10": 8.3, "HSE06-D3(BJ)": 8.3, "rev-vdW-DF2": 8.4, "RPBE": null, "ωB97M-V": 6.8}, "spread_in_decades": 1.6}, {"celsius": 400, "log10_per_second": {"r²SCAN+rVV10": 9.0, "HSE06-D3(BJ)": 9.1, "rev-vdW-DF2": 9.1, "RPBE": null, "ωB97M-V": 7.8}, "spread_in_decades": 1.3}]}]}, "states": {"about": "All of these are r²SCAN+rVV10's, unless a key names another method. An atom's number is its place in the cell, and a bonded neighbour is any atom within about 1.3 times the sum of the covalent radii, which at a saddle can be a mere contact. Energies count from the surface before the step, with any arriving gas far away. An imaginary wavenumber is from DFT's curvature along a direction that the optimiser's model gave, so its size is a lower limit. Stiff vibrations are the harmonic ones above 1300 cm⁻¹, of the atoms around the reacting bonds alone. A slab's gap and edges are those of the whole thin slab at its k-points, surface states and underside included, so they aren't the material's own. Where a molecule has no bound empty level, its LUMO is a state of its box. The dipole is the whole cell's, and is positive where its positive end is on top.", "in_order": [{"state": "the surface before the step", "is": "a minimum", "lengths_Å": {"N134–H137": 1.01}, "stiff_vibrations_per_cm": [1536, 3524, 3626], "bonded_neighbours_Å": {"N134": "H140 1.01, H137 1.01, Si86 1.73", "H137": "N134 1.01"}, "bader_charges_e": {"N134": -1.57, "H137": 0.36}, "gap_eV": {"r²SCAN+rVV10": 3.73, "HSE06-D3(BJ)": 4.21}, "band_edges_from_the_vacuum_eV": {"r²SCAN+rVV10": {"highest_filled": -4.25, "lowest_empty": -0.52}, "HSE06-D3(BJ)": {"highest_filled": -4.84, "lowest_empty": -0.63}}, "dipole_e_Å": 0.76}, {"state": "the arriving gas", "is": "a molecule of RuC₁₄H₁₈", "lengths_Å": {"Ru160–C177": 2.18, "Ru160–C178": 2.19, "Ru160–C181": 2.18, "Ru160–C182": 2.18, "Ru160–C183": 2.18}, "bonded_neighbours_Å": {"Ru160": "10 C at 2.18 to 2.19", "C177": "H184 1.08, C183 1.43, C178 1.43, Ru160 2.18", "C178": "C181 1.43, C177 1.43, C179 1.50, Ru160 2.19", "C181": "H190 1.08, C182 1.43, C178 1.43, Ru160 2.18", "C182": "H191 1.08, C183 1.43, C181 1.43, Ru160 2.18", "C183": "H192 1.08, C182 1.43, C177 1.43, Ru160 2.18"}, "bader_charges_e": {"Ru160": 0.66, "C177": -0.12, "C178": -0.1, "C181": -0.12, "C182": -0.11, "C183": -0.11}, "homo_lumo_gap_eV": {"r²SCAN+rVV10": 4.26, "HSE06-D3(BJ)": 5.0}}, {"state": "the path's start", "is": "a minimum", "energy_eV": -0.73, "lengths_Å": {"H137–C177": 2.84, "Ru160–N134": 3.94, "N134–H137": 1.01, "Ru160–C177": 2.19, "Ru160–C178": 2.19, "Ru160–C181": 2.18, "Ru160–C182": 2.17, "Ru160–C183": 2.18}, "bonded_neighbours_Å": {"N134": "H140 1.01, H137 1.01, Si86 1.72", "H137": "N134 1.01", "Ru160": "10 C at 2.17 to 2.19", "C177": "H184 1.08, C183 1.43, C178 1.43, Ru160 2.19", "C178": "C181 1.43, C177 1.43, C179 1.49, Ru160 2.19", "C181": "H190 1.08, C182 1.43, C178 1.43, Ru160 2.18", "C182": "H191 1.08, C183 1.43, C181 1.43, Ru160 2.17", "C183": "H192 1.08, C182 1.43, C177 1.43, Ru160 2.18"}, "bader_charges_e": {"N134": -1.59, "H137": 0.38, "Ru160": 0.65, "C177": -0.13, "C178": -0.09, "C181": -0.12, "C182": -0.11, "C183": -0.11, "sum over the atoms from the gas": -0.01}, "gap_eV": {"r²SCAN+rVV10": 3.66, "HSE06-D3(BJ)": 4.17}, "dipole_e_Å": 0.73}, {"state": "the saddle", "is": "a saddle", "energy_eV": 2.19, "lengths_Å": {"H137–C177": 1.33, "Ru160–N134": 2.21, "N134–H137": 1.42, "Ru160–C177": 2.91, "Ru160–C178": 2.95, "Ru160–C181": 2.46, "Ru160–C182": 2.15, "Ru160–C183": 2.34}, "angles_deg": {"N134–H137–C177": 152, "Ru160–C177–H137": 61, "H137–N134–Ru160": 86, "C177–Ru160–N134": 61, "C178–Ru160–N134": 74, "C181–Ru160–N134": 102, "C182–Ru160–N134": 114, "C183–Ru160–N134": 82}, "imaginary_wavenumber_per_cm": 1176, "bonded_neighbours_Å": {"N134": "H140 1.02, Si86 1.77, Ru160 2.21", "H137": "C177 1.33", "Ru160": "8 C at 2.10 to 2.46, N134 2.21", "C177": "H184 1.09, H137 1.33, C178 1.45, C183 1.48", "C178": "C181 1.39, C177 1.45, C179 1.49", "C181": "H190 1.08, C178 1.39, C182 1.43, Ru160 2.46", "C182": "H191 1.08, C183 1.41, C181 1.43, Ru160 2.15", "C183": "H192 1.08, C182 1.41, C177 1.48, Ru160 2.34"}, "bader_charges_e": {"N134": -1.58, "H137": 0.3, "Ru160": 0.79, "C177": -0.15, "C178": -0.04, "C181": -0.12, "C182": -0.11, "C183": -0.13}, "gap_eV": {"r²SCAN+rVV10": 2.46, "HSE06-D3(BJ)": 3.45}, "dipole_e_Å": 0.79}, {"state": "the path's end", "is": "a minimum", "energy_eV": 1.52, "lengths_Å": {"H137–C177": 1.08, "Ru160–N134": 2.21, "N134–H137": 2.51, "Ru160–C177": 2.75, "Ru160–C178": 2.27, "Ru160–C181": 2.16, "Ru160–C182": 2.12, "Ru160–C183": 2.2}, "bonded_neighbours_Å": {"N134": "H140 1.02, Si86 1.71, Ru160 2.21", "H137": "C177 1.08", "Ru160": "9 C at 2.12 to 2.27, N134 2.21", "C177": "H137 1.08, H184 1.10, C183 1.51, C178 1.52", "C178": "C181 1.41, C179 1.49, C177 1.52, Ru160 2.27", "C181": "H190 1.08, C178 1.41, C182 1.43, Ru160 2.16", "C182": "H191 1.08, C183 1.42, C181 1.43, Ru160 2.12", "C183": "H192 1.08, C182 1.42, C177 1.51, Ru160 2.20"}, "bader_charges_e": {"N134": -1.67, "H137": 0.04, "Ru160": 0.89, "C177": 0.08, "C178": -0.09, "C181": -0.12, "C182": -0.12, "C183": -0.11}, "gap_eV": {"r²SCAN+rVV10": 2.5, "HSE06-D3(BJ)": 3.56}, "dipole_e_Å": 1.22}, {"state": "the surface after the step", "is": "a minimum", "lengths_Å": {"Ru160–N134": 1.94}, "stiff_vibrations_per_cm": [3555], "bonded_neighbours_Å": {"N134": "H140 1.01, Si86 1.70, Ru160 1.94", "Ru160": "N134 1.94, C162 2.09, C165 2.09, C161 2.14, C166 2.15, C167 2.22"}, "bader_charges_e": {"N134": -1.62, "Ru160": 0.74}, "gap_eV": {"r²SCAN+rVV10": 2.53, "HSE06-D3(BJ)": 3.75}, "band_edges_from_the_vacuum_eV": {"r²SCAN+rVV10": {"highest_filled": -4.19, "lowest_empty": -1.66}, "HSE06-D3(BJ)": {"highest_filled": -4.86, "lowest_empty": -1.11}}, "dipole_e_Å": 0.55}, {"state": "the leaving gas", "is": "a molecule of C₇H₁₀", "lengths_Å": {"H137–C177": 1.1}, "bonded_neighbours_Å": {"H137": "C177 1.10", "C177": "H137 1.10, H184 1.10, C183 1.50, C178 1.50", "C178": "C181 1.35, C179 1.49, C177 1.50", "C181": "H190 1.08, C178 1.35, C182 1.46", "C182": "H191 1.08, C183 1.35, C181 1.46", "C183": "H192 1.08, C182 1.35, C177 1.50"}, "bader_charges_e": {"H137": 0.02, "C177": 0.01, "C178": -0.04, "C181": -0.05, "C182": -0.04, "C183": -0.05}, "homo_lumo_gap_eV": {"r²SCAN+rVV10": 3.97, "HSE06-D3(BJ)": 4.79}}]}, "structures": {"about": "Positions in Å of the reacting groups and the atoms that hold them, with the vacuum along +z. The slab is periodic in its plane, so two bonded atoms may be printed a cell apart. The minima and saddles are r²SCAN+rVV10's.", "the path's start": "Si86 1.54 9.81 13.02; N134 2.10 8.96 14.40; H137 2.12 9.43 15.30; H140 1.84 7.99 14.49; Ru160 3.02 8.89 18.23; C161 5.11 8.57 18.75; C162 4.69 7.52 17.88; C163 4.75 6.05 18.13; C164 6.08 5.46 17.65; C165 4.31 8.12 16.64; C166 4.49 9.53 16.75; C167 4.99 9.81 18.06; H168 5.46 8.43 19.77; H169 4.62 5.85 19.20; H170 3.92 5.56 17.61; H171 6.24 5.68 16.59; H172 6.11 4.37 17.78; H173 6.92 5.88 18.21; H174 3.97 7.60 15.76; H175 4.31 10.26 15.98; H176 5.23 10.79 18.46; C177 0.99 9.64 17.89; C178 0.94 8.22 18.09; C179 0.33 7.21 17.16; C180 -1.14 6.95 17.49; C181 1.44 7.96 19.40; C182 1.81 9.20 20.01; C183 1.53 10.24 19.07; H184 0.65 10.15 17.00; H185 0.43 7.57 16.13; H186 0.90 6.28 17.23; H187 -1.71 7.89 17.45; H188 -1.25 6.54 18.49; H189 -1.58 6.25 16.77; H190 1.53 6.98 19.86; H191 2.22 9.33 21.00; H192 1.69 11.30 19.22", "the saddle": "Si86 1.49 9.80 13.14; N134 1.67 9.03 14.72; H137 0.46 9.41 15.37; H140 1.56 8.03 14.56; Ru160 2.61 9.17 16.71; C161 4.03 8.76 18.29; C162 4.10 7.69 17.33; C163 3.90 6.24 17.61; C164 5.24 5.53 17.80; C165 4.47 8.26 16.08; C166 4.59 9.69 16.25; C167 4.33 9.99 17.63; H168 3.76 8.64 19.33; H169 3.29 6.13 18.51; H170 3.34 5.79 16.79; H171 5.84 5.61 16.89; H172 5.10 4.47 18.03; H173 5.81 5.98 18.61; H174 4.58 7.71 15.16; H175 4.86 10.43 15.51; H176 4.36 10.97 18.08; C177 -0.22 9.80 16.44; C178 -0.23 8.57 17.21; C179 -1.09 7.37 16.98; C180 -2.48 7.54 17.62; C181 0.73 8.62 18.21; C182 1.31 9.93 18.24; C183 0.82 10.62 17.11; H184 -1.14 10.27 16.10; H185 -1.21 7.19 15.91; H186 -0.61 6.49 17.41; H187 -2.97 8.44 17.26; H188 -2.39 7.63 18.70; H189 -3.12 6.68 17.39; H190 0.95 7.82 18.90; H191 1.87 10.36 19.07; H192 0.96 11.68 16.96", "the path's end": "Si86 1.52 9.80 13.16; N134 1.94 9.03 14.63; H137 -0.18 10.11 15.45; H140 1.67 8.05 14.58; Ru160 2.46 9.29 16.76; C161 3.92 8.63 18.25; C162 3.89 7.61 17.24; C163 3.55 6.17 17.45; C164 4.78 5.33 17.79; C165 4.29 8.23 16.03; C166 4.58 9.62 16.28; C167 4.37 9.85 17.66; H168 3.66 8.48 19.28; H169 2.82 6.10 18.27; H170 3.06 5.79 16.55; H171 5.51 5.40 16.98; H172 4.52 4.28 17.93; H173 5.26 5.69 18.70; H174 4.31 7.74 15.07; H175 4.87 10.37 15.57; H176 4.50 10.79 18.17; C177 -0.16 10.13 16.53; C178 0.27 8.79 17.11; C179 -0.35 7.48 16.78; C180 -1.71 7.27 17.45; C181 0.97 9.04 18.31; C182 1.45 10.39 18.27; C183 1.02 10.94 17.03; H184 -1.13 10.49 16.90; H185 -0.45 7.40 15.70; H186 0.33 6.67 17.09; H187 -2.37 8.12 17.27; H188 -1.60 7.18 18.53; H189 -2.19 6.36 17.08; H190 1.17 8.32 19.09; H191 2.03 10.88 19.03; H192 1.23 11.97 16.79"}, "run_times": ["search for the step's paths with the learned potential PET-MAD and D3(BJ) (192 atoms): 11,729 s on 16 vCPUs (AMD EPYC).", "first guesses at the step's saddles with the learned potential PET-MAD and D3(BJ), 2 runs (192 atoms): 699 to 1,391 s each on 16 vCPUs (AMD EPYC).", "searches for saddles and their ends with a learned potential, and not DFT, 3 runs (192 atoms): 42 to 577 s each on one shared H100.", "turning groups about their bonds, with no energies: 5 s on 4 vCPUs (AMD EPYC).", "relaxations with a learned potential, and not DFT, 2 runs (175 to 192 atoms): 36 to 62 s each on one shared H100.", "checks of the proposed structures with the learned potential PET-MAD and D3(BJ), 2 runs (192 atoms): 119 to 615 s each on 8 vCPUs (AMD EPYC, Intel Xeon).", "r²SCAN+rVV10 relaxation in our DFT code, with the learned potential PET-MAD choosing the steps, 10 runs (159 to 192 atoms): 35 to 287 s each on 16 vCPUs (AMD EPYC).", "r²SCAN+rVV10 single point in our DFT code, with a search for lower electronic states, 13 runs (159 to 192 atoms): 53 to 321 s each on 16 vCPUs (AMD EPYC, Intel Xeon).", "r²SCAN+rVV10 relaxation of a molecule in our DFT code, with the learned potential PET-MAD choosing the steps (33 atoms): 159 s on 16 vCPUs (AMD EPYC).", "r²SCAN+rVV10 single point of a molecule in our DFT code, with a search for lower electronic states (33 atoms): 62 s on 16 vCPUs (AMD EPYC).", "r²SCAN+rVV10 search for saddles and their ends in our DFT code, with the learned potential PET-MAD choosing the steps (192 atoms): 2,501 s on 16 vCPUs (AMD EPYC).", "search for the lowest product with the learned potential PET-MAD and D3(BJ) (192 atoms): 826 s on 16 vCPUs (Intel Xeon).", "r²SCAN+rVV10 relaxation of a molecule in our DFT code, with the learned potential PET-MAD choosing the steps, 2 runs (17 atoms): 24 to 28 s each on 8 vCPUs (AMD EPYC).", "r²SCAN+rVV10 single point of a molecule in our DFT code, with a search for lower electronic states, 2 runs (17 atoms): 40 s each on 8 vCPUs (AMD EPYC).", "rev-vdW-DF2 single point in our DFT code, with a search for lower electronic states, 2 runs (159 to 175 atoms): 37 to 107 s each on 16 vCPUs (AMD EPYC, Intel Xeon).", "RPBE single point in our DFT code, with a search for lower electronic states, 2 runs (159 to 175 atoms): 23 to 40 s each on 16 vCPUs (AMD EPYC).", "HSE06-D3(BJ) single point in our DFT code, with a search for lower electronic states, 2 runs (159 to 175 atoms): 14 to 18 s each on one H200.", "ωB97M-V single point in our DFT code, with a search for lower electronic states, 2 runs (159 to 175 atoms): 23 to 44 s each on one H200.", "rev-vdW-DF2 single point of a molecule in our DFT code, with a search for lower electronic states (33 atoms): 32 s on 16 vCPUs (AMD EPYC).", "RPBE single point of a molecule in our DFT code, with a search for lower electronic states (33 atoms): 15 s on 16 vCPUs (AMD EPYC).", "HSE06-D3(BJ) single point of a molecule in our DFT code, with a search for lower electronic states (33 atoms): 12 s on one H200.", "ωB97M-V single point of a molecule in our DFT code, with a search for lower electronic states (33 atoms): 16 s on one H200.", "rev-vdW-DF2 single point of a molecule in our DFT code, with a search for lower electronic states (17 atoms): 58 s on 8 vCPUs (Intel Xeon).", "RPBE single point of a molecule in our DFT code, with a search for lower electronic states (17 atoms): 39 s on 8 vCPUs (Intel Xeon).", "HSE06-D3(BJ) single point of a molecule in our DFT code, with a search for lower electronic states (17 atoms): 39 s on 8 vCPUs (Intel Xeon).", "ωB97M-V single point of a molecule in our DFT code, with a search for lower electronic states (17 atoms): 209 s on 8 vCPUs (Intel Xeon).", "rev-vdW-DF2 single points on 4 structures in our DFT code, with a search for lower electronic states (192 atoms): 225 s on 16 vCPUs (AMD EPYC).", "RPBE single points on 4 structures in our DFT code, with a search for lower electronic states (192 atoms): 127 s on 16 vCPUs (AMD EPYC).", "HSE06-D3(BJ) single points on 4 structures in our DFT code, with a search for lower electronic states (192 atoms): 54 s on one H200.", "ωB97M-V single points on 4 structures in our DFT code, with a search for lower electronic states (192 atoms): 140 s on one H200.", "r²SCAN+rVV10 force constants by finite differences in our DFT code, 6 runs (33 to 192 atoms): 209 to 2,241 s each on 16 vCPUs (AMD EPYC, Intel Xeon).", "r²SCAN+rVV10 force constants by finite differences in our DFT code (17 atoms): 575 s on 8 vCPUs (Intel Xeon)."]}